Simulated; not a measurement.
{"formula": "AgAlO2", "space_group": "R-3m", "property": "point defect", "of": {"defect": "Ti on Al's site"}, "method": {"name": "HSE06 supercell at one k-point, with the atoms held where r²SCAN left them after a search in PBEsol, and corrected for its size", "program": "VASP 6.6.1, with our DFT code for the band gap and the permittivities, and pydefect 0.10.1 for the correction", "known_error": "Twenty donors' levels were 0.13 eV from measured ones on average, but the eight deeper than 0.1 eV were 0.3 off and the worst 1.2."}, "notes": ["Charges from +1 to −1 were calculated, in a supercell of 72 atoms whose images lie 9.5 Å apart. There, at one mean-value k-point, away from Γ, VASP relaxed eight defect structures with PBEsol, and then, with r²SCAN, the best at each charge that the defect held. A relaxation stops, often at its first step in the second functional, once it is predicted to gain under 4 meV more in the first or 8 meV in the second, and that gain is counted. One that runs out of steps may have up to 50 meV left. The size correction (after Kumagai and Oba) uses a static permittivity of 8.1 to 11.0 by axis.", "Where Ti has a partly filled d or f shell, its levels are less sure, since its structures and spins are r²SCAN's, and a hybrid too can misplace such a shell.", "Only the nearest neighbours are listed, so longer bonds may be left out.", "The remaining notes are on the crystal's structure and ground state.", "r²SCAN puts Cu's and Ag's filled d levels too high, so such a compound's gap is typically 0.8 to 1.5 eV too narrow, and can close."], "caution": "Some of these results are doubtful; see the notes after them.", "values": {"host_band_gap_eV": 2.8, "stable_charges": [1, 0], "further_charges_may_be_stable": true, "transition_levels": [{"charges": "+1/0", "above_valence_band_eV": 2.32, "below_conduction_band_eV": 0.49}]}, "structure": {"cell": {"a": 2.88, "c": 18.39}, "sites": [["Ag", "3a", 0, 0, 0], ["Al", "3b", 0, 0, 0.5], ["O", "6c", 0, 0, 0.1148]], "relaxed_in": "r²SCAN", "starting_structure": "a calculated one from the Materials Cloud three-dimensional crystals database, as copied in the data set Massive Atomic Diversity"}, "ground_state": {"method": "r²SCAN", "program": "our DFT code", "energy_above_hull_meV_per_atom": 0, "magnetic_order": "none"}, "notes_on_the_results": {"notes": ["VASP then ran HSE06 on three of the defect's structures and on the perfect cell, with the atoms held. Those are the states that were stable in r²SCAN or might become so, and the hybrid hasn't tested any other charge. The valence-band top is the perfect cell's highest level, moved by r²SCAN's step from its k-point to the true top, and the gap of 2.8 eV is HSE06's by our DFT code.", "As the Fermi level rises through the gap, the defect's charge goes from +1 to 0. (+1/0) lies 2.32 eV above the valence-band top and 0.49 eV below the conduction-band bottom. No negative state was found to be stable in the gap (but no starting structure put a second electron into the first one's distortion).", "Counting from the valence-band top, the study from r²SCAN's energies, in the same gap, has (+1/0) at 2.13 eV. That study's energy at a charge of 0 isn't plain r²SCAN's, whose self-interaction tends to spread a carrier. The trapped electron's energy is taken from its orbital, as calculated in the same structure without that carrier.", "At a charge of +1, it has 6 O at 1.96 Å, where Al had 6 O at 1.92 Å. At a charge of 0, with one unpaired electron and 85% of the atoms' spin on one Ti, it has 6 O at 2.01 Å, where Al had 6 O at 1.92 Å.", "With self-interaction taken out, the study in r²SCAN traps an electron 0.67 eV from the conduction-band bottom, at a charge of 0. Methods can differ by half an eV or more on such a carrier, even on one structure.", "HSE06 often makes so wide a gap too narrow, by a few tenths of an eV or, in the widest, by over 2 eV, so levels may lie further from one edge or both than is given, and one just inside the true gap may be missed."]}, "run_times": {"this_property": ["Our DFT code, r²SCAN single point (4 atoms, 256 k-points): 3 s on 4 vCPUs (AMD EPYC).", "Our DFT code, HSE06 single point with band energies (4 atoms, 256 k-points, bands at 2 k-points): 15 s on 16 vCPUs (AMD EPYC).", "Our DFT code, r²SCAN single point with band energies (4 atoms, 400 k-points, bands at 4 k-points): 5 s on 4 vCPUs (AMD EPYC).", "Our DFT code, r²SCAN DFPT Γ-point phonons, permittivity and Born charges with their ground state (4 atoms, 256 k-points, 256-point k-mesh for the density and further k-points of its own for the field's response): 12 s on 4 vCPUs (AMD EPYC).", "pydefect, finite-size charge corrections, 13 runs: 2 to 4 s each on 4 vCPUs, summing to 36 s.", "Its runs, timed or not, include those on the perfect crystal, and the semilocal search for the defect's structures."]}}